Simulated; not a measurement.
{"formula": "Mg5InGa", "space_group": "P4/mmm", "property": "Bader charges", "method": {"name": "r²SCAN, with Bader's analysis of the density", "program": "our DFT code", "known_error": "In our tests on over 100 crystals, our DFT code's and VASP's mean charges of an element differed by 0.01 e in the median, and by about 0.3 e at most, in perchlorates, where our DFT code's match a calculation with all the electrons."}, "notes": ["Sites are numbered by element in the order of the structure's list, and are given only where an element's atoms differ by 0.05 e or more.", "A Bader charge is not an oxidation state: in a salt it's usually smaller, and in an alloy it also counts how the atoms share the space.", "Our own script averages the atoms' charges, and gives any maximum of the density on a bond between two like atoms of a non-metal or metalloid to those atoms.", "Electrons between the atoms, as in an electride, count as an atom's unless the density has a maximum there."], "structure": {"cell": {"a": 4.542, "c": 7.613}, "sites": [["Mg", "1a", 0, 0, 0], ["Mg", "4i", 0, 0.5, 0.2921], ["In", "1c", 0.5, 0.5, 0], ["Ga", "1d", 0.5, 0.5, 0.5]], "relaxed_in": "r²SCAN", "starting_structure": "a calculated one from the Alexandria database"}, "values": {"mean_charges_e": {"Mg": 1.11, "In": -2.46, "Ga": -3.1}, "charges_of_unlike_sites_e": {"Mg1": 0.15, "Mg2": 1.35}, "mean_basin_volumes_Å3": {"Mg": 11.9, "In": 48.6, "Ga": 48.8}}, "ground_state": {"method": "r²SCAN", "program": "our DFT code", "energy_above_hull_meV_per_atom": 49, "magnetic_order": "none"}, "run_times": {"this_property": ["Our DFT code, r²SCAN single point with Bader charges (7 atoms, 576 k-points): 27 s on 4 vCPUs (Intel Xeon)."]}}